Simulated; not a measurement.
{"formula": "Ti6NiSn2", "space_group": "P-62m", "property": "relaxed structure and formation energy", "method": {"name": "r²SCAN", "program": "dft", "known_error": "On magnetic metals in our tests, it missed measured formation enthalpies by 0.08 eV per atom and volumes by 2% on average. Its competing phases and elements may have used any of our builds. Put on one zero, their energies agreed within 0.13 meV per atom in nine of ten, but about one magnetic run in fifty ended in another state."}, "notes": ["A learned potential took the relaxation's first steps, and DFT finished it. No distortion of lower symmetry was looked for, except any that an order of spins or orbitals brings, so the crystal may be unstable against one.", "The values with spin–orbit coupling rest on a further run, with no atom moved and the spins started along c. All the others leave it out.", "The hull is built from a list of measured and predicted phases of these elements, in the same method. Most of those were relaxed by a learned potential and then loosely by DFT, which in a few left the potential's cell as it was.", "In our tests the cohesive energies of 22 transition metals missed by 0.4 eV per atom on average, and a compound carries its elements' errors in proportion.", "The states at the Fermi level are averaged over about 0.1 eV.", "A label such as Ti1 counts that element's sites, in the structure's order.", "The formation energy is relative to ω-Ti (lower in r²SCAN than its usual form), ferromagnetic fcc Ni and grey Sn.", "Our list of phases has no other structure of this formula, so none was compared.", "r²SCAN puts grey tin, the reference for Sn, about 0.1 eV per atom too far below white tin, the metal (against the real difference in Mehl et al., arXiv:2010.07168). So a metal's formation energy can be about 0.1 eV too high for each Sn atom, as our fit to measured intermetallics also finds, with a wide scatter. That changes its energy above the hull only where elemental Sn is a competing phase.", "r²SCAN can give a metal moments that are too large, or that the real one lacks, and can choose the wrong order."], "structure": {"cell": {"a": 7.454, "c": 3.293}, "sites": [["Ti", "3f", 0.3829, 0, 0], ["Ti", "3g", 0.7587, 0, 0.5], ["Ni", "1a", 0, 0, 0], ["Sn", "2d", "1/3", "2/3", 0.5]], "relaxed_in": "r²SCAN", "before_relaxation": {"source": "a calculated one from the Alexandria database", "space_group": "P-62m", "cell": {"a": 7.492, "c": 3.279}, "sites": [["Ti", "3f", 0.3828, 0, 0], ["Ti", "3g", 0.7566, 0, 0.5], ["Ni", "1a", 0, 0, 0], ["Sn", "2d", "1/3", "2/3", 0.5]]}}, "values": {"formation_energy_eV_per_atom": -0.348, "energy_above_hull_meV_per_atom": 30, "cohesive_energy_eV_per_atom": 4.71, "band_gap_eV": 0.0, "states_at_fermi_level_per_eV_per_atom": 0.57, "unenhanced_sommerfeld_coefficient_mJ_per_K2_per_mol_of_atoms": 1.34, "density_g_per_cm3": 6.11, "volume_Å3_per_atom": 17.61, "magnetic_order": "antiferromagnetic", "kind_of_order_is_decided_in_this_method": true, "net_moment_μB_per_formula_unit": 0.0, "formation_energy_with_spin_orbit_eV_per_atom": -0.348, "band_gap_with_spin_orbit_eV": 0.0, "states_at_fermi_level_with_spin_orbit_per_eV_per_atom": 0.57, "dimensions_of_bonding": 3, "is_polar": false, "nearest_neighbours_Å": {"Ti–Ni": 2.44, "Ti–Sn": 2.85}, "neighbours": {"Ti1": "4 Sn at 2.85 Å, 1 Ni at 2.85 Å and 8 Ti (4 at 2.99, 2 at 3.25 and 2 at 3.29 Å)", "Ti2": "2 Ni at 2.44 Å (85° apart), 2 Sn at 2.89 Å and 10 Ti at 2.99 to 3.29 Å", "Ni": "9 Ti (6 at 2.44 and 3 at 2.85 Å)", "Sn": "9 Ti (6 at 2.85 and 3 at 2.89 Å) and 2 Sn at 3.29 Å"}, "shortest_distances_of_other_pairs_Å": {"Ni–Ni": 3.29}, "lowest_mixture_of_other_formulas": [{"formula": "Ti3Sn", "space_group": "Pm-3n", "share_of_atoms": 0.741, "formation_energy_eV_per_atom": -0.344, "structure_is_by_analogy": true}, {"formula": "TiNi", "space_group": "Cmcm", "share_of_atoms": 0.148, "formation_energy_eV_per_atom": -0.4, "structure_is_from": "the Materials Project"}, {"formula": "TiNiSn", "space_group": "F-43m", "share_of_atoms": 0.111, "formation_energy_eV_per_atom": -0.581, "structure_is_from": "the Materials Project"}], "energy_above_that_mixture_meV_per_atom": 30}, "notes_on_the_results": {"notes": ["The relaxed crystal is itself among the listed phases, one from Alexandria."]}, "run_times": {"relaxation_and_ground_state": ["The learned potential PET-OMat, first guess at the structure, which DFT may not use (9 atoms): 12 s on 4 vCPUs (AMD EPYC).", "r²SCAN single point, 11 runs (9 atoms): from 12 s (63 k-points, spin-polarised) to 42 s (324 k-points, spin-polarised, light settings) on 4 vCPUs (AMD EPYC), summing to 4.6 min.", "r²SCAN single point, 5 runs (18 atoms, spin-polarised): from 22 s (216 k-points, light settings) to 97 s (512 k-points) on 16 vCPUs (AMD EPYC), summing to 3.4 min.", "r²SCAN relaxation, 2 runs (9 atoms, 275 k-points): 26 s (5 steps) and 28 s (6 steps) on 4 vCPUs (AMD EPYC).", "r²SCAN relaxation (18 atoms, 135 k-points, spin-polarised, 5 steps): 67 s on 16 vCPUs (AMD EPYC).", "r²SCAN single point with band energies (18 atoms, 512 k-points, bands at 141 k-points, spin-polarised): 2.1 min on 16 vCPUs (AMD EPYC).", "r²SCAN single point with density of states (18 atoms, 75 k-points, 600-point k-mesh for the density of states, spin-polarised): 44 s on 16 vCPUs (AMD EPYC).", "r²SCAN+SOC single point with density of states (18 atoms, 75 k-points, 600-point k-mesh for the density of states): 1.9 min on 16 vCPUs (AMD EPYC).", "Together these used 2.9 vCPU-hours."]}}